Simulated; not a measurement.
{"formula": "Na2SrMnV2O8", "space_group": "P2_1/c", "property": "orbital make-up of the electronic states", "method": {"name": "r²SCAN+U (U = 1.7 eV on Mn and 1 eV on V), with Löwdin's projections of the states", "program": "our DFT code", "known_error": "In our tests on eleven compounds of Cr to Ni, VASP's U, which acts on other orbitals than our DFT code's, gave the d states 1 to 9 points more of the valence edge, in one made the lowest empty state another band's, and moved the d states' centre up by up to 0.4 eV and the anion's p down by up to 0.6 in the five where those were compared, while another choice of orbitals often changes a share by 10 to 60% of itself."}, "notes": ["Our DFT code projects the states on free atoms' orbitals, made orthogonal by Löwdin's method, and our own script averages over energy, so counts and shares are approximate.", "A shell's centre is the mean energy of the middle 80% of its filled states, over all its element's atoms, and its marks are the means around their 10% and 90% points. Its count includes its share of the bonds, so a formally empty shell has one too.", "What a shell has below the lowest energy that is counted, as in the 2s bands of N, O and F, is left out, so its count can be short.", "Energies are from the valence-band top, and states are counted down to −12 eV. A shell may have gaps between its marks, so its centre is a mean and needn't be a level. Weight in a distant band can pull a mark far out, and the centre too.", "The U lowers the filled states of the shell that it acts on and raises the empty ones, so these figures depend on its size.", "The shares of the highest filled and the lowest empty state are means over any states that are degenerate with them. Those within 0.3 eV can differ, since a flatter band nearby can outweigh that state.", "The rest of the states lies in shells that aren't named, such as most elements' outer s, or in no orbital, as between the atoms. Most metals' empty p shells aren't projected on, so their neighbours' counts and shares take in part of that weight.", "The empty d shell of Sr is projected on for the shares, and not for the counts.", "The d shell of Sr is wide enough to take in part of the neighbours' states, so its weight in the filled states can be too high.", "The remaining notes are on the crystal's structure and ground state.", "In our tests on oxides of divalent Mn or Ni, the gap in r²SCAN with a U was mostly too narrow, by up to 1.8 eV.", "r²SCAN+U can choose the wrong magnetic order, or give one to a crystal that really has none."], "caution": "The crystal's structure or ground state is in some doubt; see the notes after the results.", "values": {"filled_shells": {"Mn 3d": {"electrons_per_atom": 5.1, "centre_eV": -2.57, "lower_mark_eV": -5.2, "upper_mark_eV": -0.4}, "V 3d": {"electrons_per_atom": 3.0, "centre_eV": -4.57, "lower_mark_eV": -5.4, "upper_mark_eV": -3.1}, "O 2p": {"electrons_per_atom": 5.0, "centre_eV": -3.57, "lower_mark_eV": -5.2, "upper_mark_eV": -2.0}}, "shares_within_0.3_eV_of_the_valence_band_top_percent": {"Mn 3d": 53, "O 2p": 33, "V 3d": 8, "the rest": 6}, "shares_within_0.3_eV_of_the_conduction_band_bottom_percent": {"V 3d": 68, "O 2p": 23, "Mn 3d": 2, "Sr 4d": 1, "the rest": 5}, "shares_of_the_highest_filled_state_percent": {"Mn 3d": 53, "O 2p": 35, "V 3d": 5, "the rest": 6}, "shares_of_the_lowest_empty_state_percent": {"V 3d": 69, "O 2p": 18, "Mn 3d": 6, "Sr 4d": 1, "the rest": 7}, "other_spins_edge_below_the_valence_band_top_eV": 1.83, "other_spins_edge_above_the_conduction_band_bottom_eV": 0.02, "top_and_bottom_have_opposite_spins": true}, "structure": {"cell": {"a": 13.763, "b": 5.542, "c": 9.631, "beta": 90.06}, "sites": [["Na", "4e", 0.084, 0.0308, 0.3182], ["Na", "4e", 0.415, 0.5282, 0.1489], ["Sr", "4e", 0.2493, 0.567, 0.4582], ["Mn", "2a", 0, 0, 0], ["Mn", "2b", 0.5, 0, 0], ["V", "4e", 0.1363, 0.0215, 0.6467], ["V", "4e", 0.3632, 0.0387, 0.3159], ["O", "4e", 0.0733, 0.0155, 0.8011], ["O", "4e", 0.0852, 0.6853, 0.0352], ["O", "4e", 0.1244, 0.1888, 0.0823], ["O", "4e", 0.246, 0.0223, 0.3639], ["O", "4e", 0.2515, 0.5604, 0.1831], ["O", "4e", 0.3801, 0.0009, 0.1395], ["O", "4e", 0.4091, 0.1849, 0.8626], ["O", "4e", 0.4263, 0.6784, 0.9074]], "relaxed_in": "r²SCAN+U (U = 1.7 eV on Mn and 1 eV on V)", "starting_structure": "a measured one from the Crystallography Open Database"}, "ground_state": {"method": "r²SCAN+U", "program": "our DFT code", "energy_above_hull_meV_per_atom": 0, "magnetic_order": "ferromagnetic", "kind_of_order_is_decided_in_this_method": false}, "notes_on_the_results": {"notes": ["The remaining notes are on the crystal's structure and ground state.", "The magnetic order is undecided, since the lowest states are too close to rank with confidence."]}, "run_times": {"this_property": ["Our DFT code, r²SCAN+U single point with density of states, 2 runs (56 atoms, 45 k-points, 240-point k-mesh for the density of states, spin-polarised): 8.8 to 11 min each on 16 vCPUs (AMD EPYC).", "Of these, the runs added for the analysis of the shells (methods run: r²SCAN+U) used 2.3 vCPU-hours.", "Of these, the runs added for the analysis of the band edges (methods run: r²SCAN+U) used 3.0 vCPU-hours.", "A calculation may also rest on runs that weren't added for it."]}}